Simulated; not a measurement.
{"formula": "Y2Te3", "space_group": "R-3m", "property": "spin–orbit splittings at the band edges", "method": {"name": "r²SCAN with spin–orbit coupling", "program": "dft", "known_error": "In our tests on 11 semiconductors with no atom heavier than tellurium, r²SCAN's split-off energies were typically 5% under the measured ones (in Carrier and Wei, arXiv:cond-mat/0403409), while its gaps are usually too narrow, and its spin splittings have had only one test against measurement (Sakano et al., arXiv:1205.3005)."}, "notes": ["The bands, and so the gap, were made self-consistent with spin–orbit coupling, with no atom moved.", "The crystal has an inversion, which with time reversal keeps every level twofold, so no band's spins are split.", "Coordinates of k are in the reciprocal axes of the conventional cell.", "The remaining notes are on the crystal's structure and ground state.", "The gap in r²SCAN+rVV10 is typically 20 to 30% too narrow, by our tests.", "With spin–orbit coupling a gap in r²SCAN+rVV10 is usually too narrow, so it needn't be nearer the real one than the gap without."], "caution": "The crystal's structure or ground state is in some doubt; see the notes after the results.", "structure": {"cell": {"a": 4.365, "c": 31.413}, "sites": [["Y", "6c", 0, 0, 0.3969], ["Te", "3a", 0, 0, 0], ["Te", "6c", 0, 0, 0.2196]], "relaxed_in": "r²SCAN+rVV10", "starting_structure": "a calculated one from the Alexandria database"}, "values": {"r²SCAN_gap_without_the_coupling_eV": 1.24, "r²SCAN_gap_with_the_coupling_eV": 1.03, "valence_top_at": "Γ", "conduction_bottom_at": "zone-boundary point k = (0.5, 0, 0.5)", "valence_spin_splitting_meV": 0, "valence_spin_splitting_coefficient_α_eV_Å": 0, "conduction_spin_splitting_meV": 0, "conduction_spin_splitting_coefficient_α_eV_Å": 0}, "ground_state": {"method": "r²SCAN+rVV10", "program": "dft", "energy_above_hull_meV_per_atom": 74, "magnetic_order": "none"}, "notes_on_the_results": {"notes": ["Without the coupling, neither edge is a threefold level that lies clear of the other bands, so no split-off energy is given.", "The remaining notes are on the crystal's structure and ground state.", "The crystal lies 74 meV per atom above another structure of this formula, one from the Materials Project in space group Fddd."]}, "run_times": {"this_property": ["r²SCAN single point, 2 runs (5 atoms): 5 s (64 k-points) and 9 s (338 k-points) on 4 vCPUs (Intel Xeon).", "r²SCAN single point with band energies, 3 runs (5 atoms, 64 k-points): from 7 s (bands at 19 k-points) to 9 s (bands at 49 k-points) on 4 vCPUs (Intel Xeon), summing to 24 s.", "r²SCAN+SOC single point with band energies (5 atoms, 64 k-points, with a search for the band edges over many further k-points): 8 s on 16 vCPUs (Intel Xeon).", "Together these used 4.7 vCPU-minutes."]}}